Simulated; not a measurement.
{"material": "amorphous SiO₂/largely crystalline HfO₂ with an oxide layer of 75% In and 25% Ti", "family": "dipole layers between amorphous silica and largely crystalline hafnia", "design": {"dopant": "In", "codopant": "Ti", "share": 25}, "added_cations_1e14_per_cm2": {"In": 5.44, "Ti": 1.81}, "method": "Learned potentials made this structure. NEP89 quenched the two films, and PET-MAD relaxed them, and then, with every mass set to 25 u, melted the middle of the stack at 5000 K, held it at 3200 K for 4.5 ps, cooled it to 1400 K in 9 ps and then to 100 K, and relaxed it. r²SCAN at 500 eV (PAW, Γ point, dipole correction) then relaxed it for up to 12 steps, towards 0.12 eV/Å. Atoms tagged 0 stayed where the potentials put them, and those tagged 2 moved as one body. The undoped stacks' and crystalline oxides' values were calculated beforehand in the DFT code, with the same PAW files. A threshold shift is the vacuum step of a blank, which is the same stack with a layer of HfO₂, less this stack's.", "check_against_measurements": "This method missed its check: for six elements, differences between mean shifts were 0.32 V off, where 0.25 was allowed and predicting no change gives 0.44. That supports a large change's direction, and not its size. The other quantities are unchecked. No measured shift was compared for In. Measured with Ti alone, in other stacks: about +0.25 V for 1 nm of its oxide (Maeng et al., Applied Physics Letters 96, 082905, 2010).", "limits": "There is no silicon channel, gate metal or fixed charge, and the layer was put at the interface by hand. The potentials have no explicit long-range electrostatics. PET-MAD's energies favour large dipoles more than r²SCAN's do, so it probably exaggerates differences between layers. The slab's free faces can set its gap. The melt's height is fixed by an assumed volume for each oxide, which the added thickness mostly repeats.", "note": "This is one small glass. Its step scatters from glass to glass by 0.6 to 1.2 V, depending on the layer, so only the mean of many is a prediction. A state's shares are as the DFT code divides it among the atoms, and another division would give other shares.", "zero_of_the_shifts": "The blank only adds HfO₂ to HfO₂, which should shift nothing, yet its vacuum step lies 0.26 ± 0.05 V from that of the stack with no layer, for an unknown cause. So the zero of these shifts is unsure by about that much, and those from the blank were mostly more negative than the measured ones. This layer's mean shift is negative from the blank and positive from the stack with no layer, so the calculation doesn't show which way it moves a threshold.", "threshold_shift_of_all_cells_V": {"mean": -0.043, "standard_error": 0.065, "cells": 127, "mean_from_the_stack_with_no_layer": 0.22}, "r2SCAN": {"vacuum_step_hafnia_less_silica_eV": -0.366, "slab_gap_eV": 2.371, "highest_filled_state_shares": {"O": 0.95, "Si": 0.0, "Hf": 0.05, "Ti": 0.0, "In": 0.0}, "lowest_empty_state_shares": {"O": 0.52, "Si": 0.03, "Hf": 0.01, "Ti": 0.02, "In": 0.42}, "threshold_shift_V": -0.736, "largest_force_left_eV_per_angstrom": 0.181, "dopants": {"In": {"effective_coordination_number": 4.5, "oxygen_bond_angstrom": 2.091, "share_of_its_oxygens_on_Si": 0.35, "share_of_its_oxygens_on_Hf": 0.65}, "Ti": {"effective_coordination_number": 4.18, "oxygen_bond_angstrom": 1.861, "share_of_its_oxygens_on_Si": 0.62, "share_of_its_oxygens_on_Hf": 0.25}}, "Si_O_Si_bridges": 39, "oxygens_on_one_Si": 18, "O_O_bonds": 0}, "structure_from_the_learned_potentials": {"cell_angstrom": [10.5, 10.5, 29.0], "elements": "O Si O Si O O Si Si O Si O Si O O O O Si O O O O Si Si O O O Si O O O O O Si O O O O Si O O O O Si O O Si Si Si O O O Si O O Si O O O O O O Si Si O O O O O Si Si Si Si O O O O O Hf O Hf O Hf O O O O Hf O O O Hf O O O Hf Hf O O O O O Hf O O O Hf O O O O O Hf Hf Hf Hf Hf Hf O O Hf O O O O Hf Hf O Hf O O Hf O Hf O O O O Hf Hf Hf O O O O O O Ti In O O O O O O In O O In In In Ti O In O O", "tags": "110001111000001110101000011001101010100010010100000011001001111111111100121211121111221212211211111221221222122112122122212212122222111122121211111111111111111111111", "positions_angstrom": [[4.522, 10.317, 15.483], [5.192, 0.006, 10.6], [5.775, 4.204, 5.562], [0.482, 7.724, 6.205], [7.397, 4.171, 7.572], [3.097, 3.762, 9.947], [4.748, 5.927, 16.158], [3.101, 10.268, 16.373], [8.825, 4.25, 11.391], [7.151, 4.893, 6.125], [1.87, 5.605, 8.44], [2.647, 4.184, 8.451], [4.549, 8.046, 6.463], [10.038, 4.964, 7.436], [7.22, 2.678, 9.687], [6.671, 5.12, 10.251], [6.376, 6.616, 9.814], [0.224, 9.252, 5.661], [7.694, 7.599, 9.628], [6.677, 8.81, 7.576], [3.89, 9.519, 10.584], [1.114, 0.074, 6.113], [10.056, 5.0, 5.805], [2.691, 8.866, 8.366], [0.391, 0.531, 7.481], [2.422, 0.335, 13.629], [1.958, 1.771, 13.068], [0.072, 7.45, 7.78], [1.223, 1.496, 5.332], [0.116, 5.998, 10.094], [2.098, 1.452, 9.862], [8.544, 4.627, 5.301], [2.496, 8.867, 9.98], [0.797, 4.043, 5.325], [3.2, 2.329, 12.131], [3.434, 2.932, 5.616], [6.569, 10.055, 9.844], [5.918, 7.465, 7.094], [4.088, 4.281, 7.715], [10.306, 6.548, 5.323], [4.884, 7.476, 16.581], [8.363, 1.619, 7.666], [0.286, 5.98, 8.461], [1.804, 5.392, 12.4], [2.669, 10.062, 6.166], [7.378, 3.804, 10.859], [9.507, 0.617, 8.289], [7.537, 9.067, 8.921], [5.611, 6.534, 8.386], [2.092, 7.518, 6.153], [8.942, 9.605, 8.394], [4.738, 3.371, 6.519], [5.532, 0.067, 12.222], [9.92, 1.097, 9.795], [7.131, 2.637, 8.056], [1.788, 3.089, 7.578], [10.491, 7.244, 12.323], [5.706, 2.26, 7.289], [6.842, 6.506, 6.157], [6.624, 3.187, 12.186], [0.934, 6.056, 14.912], [0.806, 0.787, 10.569], [6.019, 7.154, 12.625], [5.596, 7.323, 11.055], [5.058, 7.989, 13.568], [1.183, 9.705, 10.463], [2.273, 7.442, 10.725], [4.694, 1.483, 10.127], [3.315, 2.278, 10.524], [1.104, 6.495, 11.387], [1.808, 2.898, 5.941], [3.081, 8.616, 6.801], [2.055, 0.094, 20.009], [1.974, 8.948, 23.695], [9.127, 4.975, 20.06], [5.474, 8.946, 23.691], [9.961, 8.6, 15.55], [0.025, 6.294, 19.12], [4.436, 5.126, 17.526], [3.725, 2.548, 23.257], [2.934, 2.725, 18.749], [0.936, 2.538, 16.645], [0.001, 4.243, 18.029], [1.752, 6.508, 17.933], [3.727, 4.018, 21.866], [7.227, 4.016, 21.875], [8.828, 8.567, 17.476], [1.983, 6.505, 23.64], [6.919, 8.766, 18.555], [0.224, 4.02, 21.879], [7.224, 2.544, 23.262], [6.542, 0.63, 17.396], [5.472, 10.444, 20.071], [8.974, 6.504, 23.647], [2.689, 4.652, 18.214], [10.32, 3.263, 19.82], [3.847, 10.228, 17.854], [8.117, 0.369, 14.283], [1.512, 4.891, 19.989], [1.978, 3.696, 23.687], [7.229, 1.291, 21.676], [7.18, 0.763, 19.387], [3.733, 6.546, 21.681], [0.217, 1.294, 21.681], [9.661, 2.632, 15.84], [5.477, 5.135, 22.163], [0.222, 9.266, 21.882], [7.228, 6.544, 21.685], [8.475, 4.966, 14.42], [3.723, 9.266, 21.875], [8.973, 3.695, 23.695], [1.041, 7.551, 16.282], [6.972, 3.92, 19.156], [3.726, 7.797, 23.268], [3.84, 1.135, 19.499], [0.224, 7.799, 23.275], [8.975, 5.136, 22.171], [5.721, 2.342, 19.355], [5.476, 1.252, 23.627], [7.225, 7.796, 23.271], [3.724, 1.291, 21.676], [8.453, 2.52, 19.687], [7.227, 9.263, 21.877], [5.476, 6.502, 23.641], [0.226, 10.412, 19.15], [0.223, 2.548, 23.265], [7.563, 3.166, 17.279], [5.476, 10.38, 22.158], [0.227, 6.547, 21.69], [8.973, 8.947, 23.699], [1.973, 10.383, 22.164], [5.472, 3.694, 23.688], [5.684, 9.233, 17.001], [3.663, 5.646, 14.931], [2.452, 8.877, 15.861], [7.413, 5.598, 18.032], [1.973, 1.256, 23.632], [8.973, 10.383, 22.165], [7.976, 1.517, 16.209], [1.978, 5.136, 22.165], [9.752, 6.626, 17.146], [8.971, 1.253, 23.638], [2.098, 4.097, 16.376], [5.766, 5.278, 20.066], [8.963, 10.397, 20.084], [7.34, 8.691, 15.994], [2.11, 4.917, 14.267], [7.049, 6.958, 19.621], [0.431, 8.802, 18.025], [0.413, 1.786, 18.528], [6.084, 5.577, 12.938], [9.074, 7.655, 19.4], [1.63, 2.955, 14.133], [9.05, 0.129, 17.495], [9.036, 5.879, 12.575], [6.121, 5.26, 15.581], [7.64, 7.592, 12.825], [4.016, 9.665, 13.553], [8.792, 4.788, 16.614], [6.852, 1.39, 13.078], [6.745, 4.376, 14.176], [2.023, 0.936, 16.364], [8.464, 8.849, 14.237], [6.718, 2.567, 14.779], [0.688, 1.406, 12.066]]}, "structure_after_r2SCAN": {"cell_angstrom": [10.5, 10.5, 29.0], "elements": "O Si O Si O O Si Si O Si O Si O O O O Si O O O O Si Si O O O Si O O O O O Si O O O O Si O O O O Si O O Si Si Si O O O Si O O Si O O O O O O Si Si O O O O O Si Si Si Si O O O O O Hf O Hf O Hf O O O O Hf O O O Hf O O O Hf Hf O O O O O Hf O O O Hf O O O O O Hf Hf Hf Hf Hf Hf O O Hf O O O O Hf Hf O Hf O O Hf O Hf O O O O Hf Hf Hf O O O O O O Ti In O O O O O O In O O In In In Ti O In O O", "tags": "110001111000001110101000011001101010100010010100000011001001111111111100121211121111221212211211111221221222122112122122212212122222111122121211111111111111111111111", "positions_angstrom": [[3.83, 9.935, 15.394], [5.115, -0.063, 10.557], [5.775, 4.204, 5.562], [0.482, 7.724, 6.205], [7.397, 4.171, 7.572], [3.075, 3.717, 9.937], [4.051, 5.653, 16.177], [2.36, 9.941, 16.191], [8.816, 4.13, 11.618], [7.151, 4.893, 6.125], [1.87, 5.605, 8.44], [2.647, 4.184, 8.451], [4.549, 8.046, 6.463], [10.038, 4.964, 7.436], [7.256, 2.697, 9.681], [6.83, 5.151, 10.269], [6.388, 6.6, 9.813], [0.224, 9.252, 5.661], [7.664, 7.63, 9.661], [6.677, 8.81, 7.576], [3.789, 9.453, 10.611], [1.114, 0.074, 6.113], [10.056, 5.0, 5.805], [2.691, 8.866, 8.366], [0.391, 0.531, 7.481], [2.216, 0.174, 13.439], [1.825, 1.653, 12.962], [0.072, 7.45, 7.78], [1.223, 1.496, 5.332], [-0.009, 5.927, 10.039], [2.052, 1.408, 9.806], [8.544, 4.627, 5.301], [2.398, 8.801, 9.973], [0.797, 4.043, 5.325], [3.12, 2.216, 12.097], [3.434, 2.932, 5.616], [6.517, 10.04, 9.812], [5.918, 7.465, 7.094], [4.088, 4.281, 7.715], [10.306, 6.548, 5.323], [4.27, 7.166, 16.643], [8.363, 1.619, 7.666], [0.286, 5.98, 8.461], [1.444, 5.309, 12.392], [2.669, 10.062, 6.166], [7.427, 3.794, 10.895], [9.507, 0.617, 8.289], [7.537, 9.067, 8.921], [5.611, 6.534, 8.386], [2.092, 7.518, 6.153], [8.942, 9.605, 8.394], [4.738, 3.371, 6.519], [5.462, -0.012, 12.162], [9.861, 1.118, 9.772], [7.131, 2.637, 8.056], [1.788, 3.089, 7.578], [10.194, 7.204, 12.247], [5.706, 2.26, 7.289], [6.842, 6.506, 6.157], [6.484, 3.142, 12.086], [0.023, 5.655, 14.694], [0.75, 0.757, 10.5], [5.697, 6.862, 12.558], [5.441, 7.204, 10.978], [4.888, 7.893, 13.471], [1.083, 9.673, 10.375], [2.074, 7.403, 10.745], [4.631, 1.414, 10.073], [3.266, 2.219, 10.492], [0.839, 6.472, 11.375], [1.808, 2.898, 5.941], [3.081, 8.616, 6.801], [1.228, -0.248, 19.868], [1.119, 8.605, 23.562], [8.32, 4.663, 19.927], [4.619, 8.602, 23.557], [9.21, 8.124, 15.471], [-0.716, 6.003, 19.087], [3.715, 4.77, 17.484], [2.87, 2.205, 23.124], [2.003, 2.348, 18.478], [0.311, 2.216, 16.702], [-0.712, 3.899, 17.983], [1.02, 6.169, 17.863], [2.872, 3.675, 21.733], [6.371, 3.673, 21.742], [8.073, 8.182, 17.358], [1.128, 6.162, 23.506], [6.182, 8.48, 18.479], [-0.631, 3.678, 21.745], [6.369, 2.2, 23.128], [5.896, 0.348, 17.322], [4.596, 10.114, 19.928], [8.119, 6.161, 23.513], [1.943, 4.365, 18.161], [9.468, 2.914, 19.726], [3.07, 9.972, 17.7], [7.757, 0.137, 14.219], [0.741, 4.559, 19.916], [1.123, 3.353, 23.553], [6.373, 0.948, 21.542], [6.33, 0.456, 19.345], [2.878, 6.203, 21.547], [-0.638, 0.952, 21.547], [9.063, 2.294, 15.808], [4.622, 4.792, 22.03], [-0.633, 8.923, 21.748], [6.372, 6.201, 21.551], [7.788, 4.711, 14.472], [2.868, 8.923, 21.741], [8.117, 3.352, 23.561], [0.314, 7.161, 16.2], [6.105, 3.598, 18.989], [2.871, 7.454, 23.134], [2.977, 0.804, 19.356], [-0.631, 7.456, 23.141], [8.119, 4.793, 22.037], [4.838, 2.035, 19.204], [4.62, 0.909, 23.494], [6.369, 7.453, 23.138], [2.868, 0.948, 21.542], [7.59, 2.215, 19.579], [6.371, 8.92, 21.743], [4.621, 6.159, 23.507], [-0.617, 10.029, 19.025], [-0.632, 2.205, 23.132], [6.86, 2.842, 17.164], [4.62, 10.037, 22.024], [-0.629, 6.204, 21.556], [8.117, 8.604, 23.566], [1.118, 10.04, 22.03], [4.617, 3.351, 23.554], [4.959, 8.984, 16.954], [2.832, 5.645, 15.046], [1.666, 8.538, 15.819], [6.593, 5.291, 17.886], [1.118, 0.913, 23.498], [8.118, 10.04, 22.031], [7.365, 1.194, 16.143], [1.122, 4.794, 22.031], [9.032, 6.25, 17.11], [8.115, 0.91, 23.504], [1.338, 3.869, 16.303], [4.931, 4.952, 19.932], [8.119, 10.086, 19.949], [6.6, 8.517, 15.886], [1.521, 4.704, 14.221], [6.247, 6.628, 19.488], [-0.326, 8.357, 17.975], [-0.424, 1.422, 18.476], [5.392, 5.317, 12.839], [8.272, 7.322, 19.311], [1.418, 2.822, 13.987], [8.447, -0.283, 17.318], [9.046, 5.657, 13.017], [5.274, 4.876, 15.449], [7.329, 7.108, 12.862], [3.861, 9.579, 13.338], [8.107, 4.434, 16.59], [6.846, 1.349, 12.895], [6.11, 4.122, 14.073], [1.319, 0.644, 16.1], [7.757, 8.619, 14.164], [6.186, 2.279, 14.618], [0.559, 1.384, 11.965]]}, "run_times": ["melt and quench of 2 cells with the learned potential PET-MAD, 64 runs (165 atoms): 2,012 to 5,506 s each on 4 vCPUs (AMD EPYC, Intel Xeon).", "r²SCAN relaxation, 127 runs (165 atoms): 102 to 1,129 s each on 16 vCPUs (AMD EPYC, Intel Xeon).", "HSE06 single point, 4 runs (165 atoms): 474 to 1,427 s each on 16 vCPUs (AMD EPYC, Intel Xeon)."]}